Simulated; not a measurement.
{"film": "Pt", "face": "Pt(111)", "precursor": "Pt(acac)2", "co_reactants": ["HCHO"], "abbreviations": {"Hacac": "acetylacetone (enol), C5H8O2", "acac": "acetylacetonate, C5H7O2"}, "about": "A calculated cycle of thermal atomic layer deposition (ALD), in growth on one face of the film itself, so it says nothing of nucleation on another material. Its values are calculated, and use a measurement only where they say so. The precursor and the process may never have been tried, and volatility wasn't calculated. * marks an adsorbed species, (g) a gas and (s) a solid. Formulas show which atoms are joined, and no multiple bonds.", "caveat": "In rev-vdW-DF2's tests of this slab with Cl, CO and an adatom, a finer k-mesh than the energies' moved an energy of adsorption by up to 0.02 eV (1.5%), a wider cell (where the site was the same) by 0.03 eV (1.7%), and more held layers by 0.04 eV (2.7%), where the percentages are of those energies' mean size.", "series": ["Thermal ALD on Pt(111) with HCHO, in which the metal's precursor changes", "Thermal ALD on Pt(111) from Pt(acac)2, in which the co-reactant changes", "Thermal ALD from Pt(acac)2 and HCHO, in which the film or its face changes"], "conditions": "Pt(acac)2 at 10 Pa for 2 s, then HCHO at 100 Pa for 10 s, each followed by 5 s in vacuum.", "method": {"slab": "The slab was cut from the crystal at rev-vdW-DF2's lattice (a = 3.954 Å), and is 6.8 Å thick, with its lowest 50% of atoms held.", "dft": "Plane-wave PAW DFT in our DFT code. Each adsorbed fragment and each step was calculated alone on a slab about 11 to 14 Å wide. Learned potentials proposed poses and paths, and rev-vdW-DF2 gave the structures and the adsorbates' harmonic vibrations. r²SCAN+rVV10, optB88-vdW and RPBE are single points on those. optB88-vdW is close kin to rev-vdW-DF2, so their agreement shows little. RPBE has no dispersion, and can leave a molecule unbound on those structures, which acts as a false barrier to its landing, so its kinetics means little for bulky precursors.", "network": "The steps were listed by rule: the loss of each ligand, the scissions of small fragments, chosen transfers of H and of ligands, and the ways to volatile products. A step outside that list may be faster. A metal complex or silane that any of our cycles doses is taken only in the pose in which it lands, even where a step makes it on the face. Some have a form that is lower by 0.2 to about 2 eV, so such a step can be far too slow. A larger ligand breaks down only by the one or two routes that a rough search with the learned potential PET-MAD found easiest, and takes H in one order. That choice matters: for one Ru precursor, adding other cycles' carbon fragments cut the growth 7 to 600 times, and the precursor's own deposition thousands of times.", "rates": "Harmonic transition-state theory, on the adsorbates' own modes less a saddle's lowest, with those under 50 cm⁻¹ raised to that, and ideal gases with their full entropy. There's no tunnelling, and equivalent paths count once. Diffusion and a molecule's landing in its adsorbed state are assumed to have no barrier. An atom joins or leaves a solid, with no barrier, as a bare adatom. On a flat face a lone one usually lies well above the solid, so the last ligand may leave more easily at a real step or island. A metal atom can also do so with one of the face's O, as at a kink, and in a further run with one halogen. Either can give etching, which may or may not be real. Where DFT's layers of a compound film's own elements, or of Al or Zn, gather into islands, atoms also pass straight between those and the solids, which can speed etching as well as growth, though a step's values are a lone adatom's. Other atoms first have to leave theirs.", "simulation": "Our own mean-field rate equations, with 15 sites a nm² and nothing fitted to measurements, ran from the clean face for up to 100 cycles. Residues can go on building up for thousands, so even a growth that isn't marked as still changing may later fall, or stop. By-products never return, one with a metal, Si or B but no C or H leaves no faster than its vapour pressure in that functional allows (where it isn't also a reactant, and the calculated solids and 100 Pa of O2 can make it up; RPBE's is often many powers of ten above the others', and can give false etching), and the face keeps its structure. In a cycle, residues stay on top and block the face, and a solid that their chemical potentials favour is only noted. The precursor was also run by itself, on the steps that all its cycles on this face share, and once more with its metal's carbides, nitrides, oxides and phosphides free to grow and one atomic layer of the film within reach. Any carbon of its own can also become graphite, with no barrier, in a third such run, and in no other. In those three its own O, and its N except on a nitride, are crowded as its other fragments are. No other solid has a surface of its own, so the model can miss the growth of an oxide that ends a real window. The cycles ended sooner only where they repeated exactly, or were very slow to integrate. Any others are marked as still changing if their deposit varied by over 5% plus 0.005 atoms a nm² in the last 30, unless they swing. A swing's mean can depend on the time steps. Bare foreign adatoms that are under 1e-20 a site name no solid, unless the face also holds islands of them, or bare carbon chains.", "crowding": "A fragment's binding weakens as in DFT's layers of it, or of one with the same two or more atoms other than H, and steeply beyond the densest, which a small cell can make too sharp for a large ligand. Any other, and NH3, is raised by the layer's spreading pressure times its van der Waals footprint, and if it's volatile by at most its binding. Any attraction in DFT's layers is left out, unless single atoms gather into islands. A gas with a calculated vapour pressure counts as volatile above 1e-4 Pa, a sharp switch that can itself start or stop the growth. Only this cycle's own layers lend their curves, so another cycle on this face may crowd the same fragment differently. A molecule that may lie on top of the layer takes almost no room, so one that evaporates slowly can pile up past a layer. A metal complex's saddle is raised as its reactants are, and any other by the mean of its two sides. There are no hydrogen bonds between unlike species, so NH3 and H2O are hindered too much. In 5678 of our rev-vdW-DF2 calculations of a fragment or a saddle in a layer of another, made after this rule was chosen, the mean rise was 0.52 eV, and 0.80 eV by this rule, whose mean error was 0.50 eV (77% of the rises' mean size). 40% of those layers were of O, CO, Cl or F, and 75% on pure metals. A full layer can jam, since a step's products need their whole size in it, which can give a false lack of growth. Growth can be very sensitive to those sizes: making one residue 7% smaller cut one cycle's a hundredfold, and giving fragments that differ only in H their own sizes, in place of one, moved some onsets by over 200 K, in several functionals alike. The model also assumes that H crowds only H, that bare metal atoms crowd only each other, that a co-reactant's own O, N, halogen, Si, B, Al or Zn species crowd only each other (but for O beside a halide or oxide precursor), and that all the rest crowd each other. In DFT's layers those groups do crowd each other. The assumption stands in for a real layer's defects and for reactions on top of it, so the groups' amounts can add up to more than a real face holds. One further run has a single group. Where a layer was calculated in two cells, and its lone fragment binds more strongly in the wider one than in the narrower, that gain is left out, as is any smaller repulsion."}, "checks_against_measurements": ["This model missed our pass mark against published processes (70% of each outcome right, and temperatures within 50 K, better than guessing their median and 75% in order). So did an earlier version, whose cases guided its changes. It ran at its own doses, on flat faces, and is fitted to no case, but wasn't built blind to any. Growth counted, self-limited or not, at any temperature that the paper tried, unless one foreign solid stayed favoured. The figures are rev-vdW-DF2's. Its new cases are too few for a pass. Of 6 processes that grew the metal, it grew it in 3, but all of those are just old cases with one more dose. In 6 that grew an oxide or a nitride, it grew no metal, but nothing else either. For 7 precursors, its temperatures of decomposition were a mean 219 K from the published ones (42% of the absolute temperature; +162 K with its sign), or 120 K (23%; +40 K) if their carbon can become graphite, against 85 K for guessing their median. Many of the published ones are only upper bounds, and one is disputed. On the old cases, which are no test of the changes, it grew the metal in 19 of the 24 that did (RPBE in 4, and rev-vdW-DF2 in 2 if every adsorbate crowds every other), and wrongly in 3 of the 11 that didn't. It was off by 78 K (16%; +58 K) in 18 lowest reported temperatures of growth, against 47 K for guessing, and by 267 K (50%; +255 K) in 8 of decomposition, or 126 K (24%; +37 K) with graphite, against 86 K. Temperatures outside 50 to 650 °C count as those ends, and without graphite 9 of the 15 precursors didn't decompose below 650 °C. Most of the processes that grew the metal burn the ligands of Ru, Rh or Ir, and none confirms the model's growth from a chloride, or of a silicide or an aluminide.", "The model also missed our pass mark on published processes for Co, Cu, Ni, Pt, W and four nitrides, with no silicide or aluminide among them. They were listed beforehand, but the model was then changed after runs on closely related cycles, and a few weren't calculated. In rev-vdW-DF2 it grew the metal in 13 of 15 that did (7 if every adsorbate crowds every other, and 4 in RPBE), though two of those were only a Cu precursor's own decomposition. The count stayed at 13 until more of nitrogen's steps were added, which made it 14, but that came after these results had been seen, so the gain is no test. It grew the metal in just 2 of 12 more that had been set aside as poorer tests. It grew a conducting nitride in 2 of 10 that did, and only from 450 °C. Of 28 that gave an oxide, another nitride or nothing, it wrongly grew the conductor in 11 (4 with that crowding), and nothing in 14. With O₂ or O₃ as the only co-reactant, all 12 processes of Co, Cu, Ni and W really gave oxides, but it gave the metal in 7. It was off by a mean 122 K (23% of the absolute temperature; +89 K with its sign) in 11 lowest reported temperatures of growth, most of all on the nitrides, against 79 K for guessing their median. In 11 temperatures of decomposition, many only bounds and none on Cu or Ni, it was off by 264 K (51%; +264 K), or 135 K (26%; +84 K) with graphite, against 66 K. Those figures count as 650 °C the 2 that didn't grow below that, and the 7 that didn't decompose (1 with graphite).", "Against the tabulated enthalpies of 26 whole reactions of 12 precursors (halides, carbonyls and RuO₄), for each molecule of precursor, the mean absolute error was 1.57 eV (47% of the mean size) in rev-vdW-DF2, 1.59 (47%) in r²SCAN+rVV10, 1.94 (57%) in optB88-vdW and 1.76 (52%) in RPBE. Every one was too far uphill in every method, so the methods' spread doesn't show this error. VASP repeated three of them in all but RPBE, and was a further 0.05 to 0.36 eV uphill (2% to 13% of the error). In rev-vdW-DF2, 93 differences between them of over 0.3 eV (5.1 on average) were 15% off, and 95% had the right sign. So rev-vdW-DF2 missed our pass mark (0.5 eV and 15%). For 3 that burn two precursors' ligands, the mean absolute error was 5.53 eV (8.9% of the mean size) in rev-vdW-DF2, 4.46 (7.1%) in r²SCAN+rVV10, 5.67 (9.1%) in optB88-vdW and 4.88 (7.8%) in RPBE. So rev-vdW-DF2 missed our pass mark (the same).", "Against 15 barriers of small molecules on Ru, Rh, Ir and NiAl, derived from measurements (three are those of functionals that match molecular beams, one of them RPBE), the mean absolute error was 0.41 eV (46% of the mean size) in rev-vdW-DF2, 0.50 (55%) in r²SCAN+rVV10, 0.35 (39%) in optB88-vdW and 0.16 (18%) in RPBE. On average rev-vdW-DF2 put the 7 from the gas 0.56 eV (77%) too low, the 5 splittings on the surface 0.29 eV (31%) too low and the 3 recombinations 0.28 eV (22%) too high. In rev-vdW-DF2, 29 differences between them of over 0.2 eV (0.87 on average) were 58% off, and 86% had the right sign. So rev-vdW-DF2 missed our pass mark (0.2 eV and 25%, with differences under 50% off and 85% right in sign). RPBE met it. Trends between faces are barely tested. No measured case had a halogen, a precursor or a large ligand, or was on Mo or a silicide.", "Against 9 binding energies of H, O and small molecules on Ru, Rh and Ir, derived from measurements, the mean absolute error was 0.33 eV (29% of the mean size) in rev-vdW-DF2, 0.49 (43%) in r²SCAN+rVV10, 0.33 (29%) in optB88-vdW and 0.29 (25%) in RPBE. In rev-vdW-DF2, all of them were too strong. RPBE's error is mostly that of NH₃ and two alkanes, which it binds too weakly or not at all. In rev-vdW-DF2, 7 differences between them of over 0.2 eV (0.61 on average) were 25% off, and 100% had the right sign. So rev-vdW-DF2 missed our pass mark (0.2 eV and 25%, with differences under 50% off and 85% right in sign). Trends between faces are barely tested. No measured case had a halogen, a precursor or a large ligand, or was on Mo or a compound."], "this_network": {"fragments": 51, "steps": {"with a saddle": 72, "with no saddle on their lowest proposed path": 2, "with an estimated top": 1, "left out for want of a value": 1}, "layers": 11, "left_out": ["CH3OH* → CH3* + OH*"]}, "how_steps_are_given": "Each functional's list is the reaction energy and the barrier (electronic, in eV), and log10 of the rate constant per second at 200, 300 and 400 °C. All are for the bare face, and count from reactants that lie apart, so crowding changes them. A rate is the constant times each reactant's coverage, and a landing's is for one site at its dose's pressure. The bonds and the prefactor are rev-vdW-DF2's, and the prefactor goes with the electronic barrier at 300 °C. The lists of fastest steps rank only scissions, chosen transfers and desorption, and not additions or most other reverse steps, which may be faster.", "cycle": {"simulation": "rev-vdW-DF2's at 300 °C", "outcome": "self-limited growth, with solid C favoured", "its last cycle's balance for each Pt atom, to two figures, without traces but with side reactions, which an endless supply of gas can make huge": "Pt(acac)2(g) + 78000 HCHO(g) → Pt(s) + 0.36 Hacac(g) + 2.4 C2H4(g) + 78000 CO(g) + 78000 H2(g)", "route": "One closed route along that cycle's net flows, for one unit of Pt. Others run beside it, so its net reaction needn't be the balance.", "net": {"reaction": "Pt(acac)2(g) + 3 HCHO(g) → Pt(s) + 3 C2H4(g) + 7 CO(g) + 4 H2(g)", "electronic energy, and free energy at 200, 300 and 400 °C with each gas at 1 bar, in eV": {"rev-vdW-DF2": [7.06, -1.17, -2.63, -4.08], "r²SCAN+rVV10": [7.77, -0.47, -1.92, -3.38], "optB88-vdW": [6.67, -1.57, -3.02, -4.47], "RPBE": [5.44, -2.8, -4.26, -5.71]}, "agreement": "The functionals agree on the sign at 300 °C, where they differ by up to 2.34 eV, or 79% of its mean size.", "by_other_methods": {"about": "Enthalpy at 298 K, partly from measurement. The gases and the solid's free atoms are in each method, in Gaussians, with rev-vdW-DF2's vibrations. The atoms condense by their elements' measured enthalpies of sublimation (CRC Handbook, 2000), and a compound forms from its elements in rev-vdW-DF2. It has no spin–orbit coupling, whose lowering of a heavy atom would put deposition further downhill. No rate or simulation uses it. Against the tabulated enthalpies of 12 reductions of gaseous halides and oxides by H₂, the mean absolute error was 0.46 eV (20% of the mean size) in ωB97M-V, 0.55 (23%) in ωB97M(2) and 0.35 (15%) in CCSD(T). So ωB97M-V missed our pass mark (0.5 eV and 15%). On the 26 reactions by which the slabs' methods were checked, the mean absolute error was 0.72 eV (21% of the mean size) in ωB97M-V, 0.85 (25%) in ωB97M(2) and 0.32 (9.4%) in CCSD(T). On the 3 that burn ligands, the mean absolute error was 1.68 eV (2.7% of the mean size) in ωB97M-V, 1.68 (2.7%) in ωB97M(2) and 0.32 (2.1%) in CCSD(T) (on the 1 that gave a value). No scored case had Rh or Ir.", "enthalpy_at_25_°C_eV": {"CCSD(T)": 3.06, "ωB97M-V": 3.39, "ωB97M(2)": 3.61}}}, "doses": [{"dose": "Pt(acac)2", "sum": "Pt(acac)2(g) → Pt(s) + 4 CO(g) + 4 H2(g) + 3 CH2C*", "steps": [{"step": "Pt(acac)2(g) → Pt(acac)2*", "rev-vdW-DF2": [-2.47, 0.0, 3.6, 3.6, 3.5], "r²SCAN+rVV10": [-3.2, 0.0, 3.6, 3.6, 3.5], "optB88-vdW": [-2.62, 0.0, 3.6, 3.6, 3.5], "RPBE": [0.64, 0.64, -11.1, -9.8, -8.8]}, {"step": "Pt(acac)2* → Pt(CH3C(O)CHC(CH2)O)(acac)* + H*", "rev-vdW-DF2": [-0.35, 0.69, 6.0, 7.0, 7.7], "r²SCAN+rVV10": [-0.57, 0.59, 7.0, 7.9, 8.5], "optB88-vdW": [-0.18, 0.86, 4.1, 5.5, 6.5], "RPBE": [0.06, 1.07, 1.9, 3.7, 4.9], "bonds_at_the_saddle": "C–H 1.46 Å", "log10_prefactor": 13.1}, {"step": "Pt(CH3C(O)CHC(CH2)O)(acac)* → Pt(acac)* + CH3C(O)CHC(CH2)O*", "note": "Its top is the highest of several saddles.", "rev-vdW-DF2": [0.57, 1.1, 4.0, 6.0, 7.4], "r²SCAN+rVV10": [0.66, 1.15, 3.4, 5.5, 7.0], "optB88-vdW": [0.58, 1.09, 4.1, 6.1, 7.5], "RPBE": [-0.47, 0.61, 9.2, 10.3, 11.1], "bonds_at_the_saddle": "Pt–O 3.10 Å", "log10_prefactor": 15.7}, {"step": "Pt(acac)* → Pt(CH3C(O)CHC(CH2)O)* + H*", "rev-vdW-DF2": [-0.24, 0.79, 4.6, 5.8, 6.6], "r²SCAN+rVV10": [-0.56, 0.58, 6.8, 7.6, 8.1], "optB88-vdW": [-0.11, 0.93, 3.1, 4.6, 5.6], "RPBE": [0.76, 1.76, -5.8, -2.8, -0.7], "bonds_at_the_saddle": "C–H 1.45 Å", "log10_prefactor": 12.7}, {"step": "Pt(CH3C(O)CHC(CH2)O)* → Pt* + CH3C(O)CHC(CH2)O*", "rev-vdW-DF2": [0.56, 0.97, 3.5, 5.2, 6.5], "r²SCAN+rVV10": [0.46, 1.0, 3.2, 5.0, 6.3], "optB88-vdW": [0.63, 1.0, 3.1, 5.0, 6.3], "RPBE": [0.55, 0.95, 3.7, 5.4, 6.6], "bonds_at_the_saddle": "Pt–O 3.02 Å", "log10_prefactor": 13.8}, {"step": "CH3C(O)CHC(CH2)O* → CH2C(O)CHC(CH2)O* + H*", "times": "2", "rev-vdW-DF2": [-0.08, 0.82, 5.0, 6.2, 7.1], "r²SCAN+rVV10": [-0.27, 0.74, 5.9, 7.0, 7.8], "optB88-vdW": [0.04, 0.94, 3.7, 5.2, 6.2], "RPBE": [0.34, 1.2, 0.9, 2.9, 4.3], "bonds_at_the_saddle": "C–H 1.45 Å", "log10_prefactor": 13.4}, {"step": "CH2C(O)CHC(CH2)O* → CH2C(O)CHC(CH)O* + H*", "times": "2", "rev-vdW-DF2": [0.14, 0.85, 5.7, 7.0, 8.0], "r²SCAN+rVV10": [0.17, 0.95, 4.7, 6.2, 7.4], "optB88-vdW": [0.23, 0.93, 4.9, 6.4, 7.5], "RPBE": [-0.01, 0.68, 7.5, 8.6, 9.4], "bonds_at_the_saddle": "C–H 1.53 Å", "log10_prefactor": 14.6}, {"step": "CH2C(O)CHC(CH)O* → CH2C(O)CHCO* + CH*", "times": "2", "rev-vdW-DF2": [-0.7, 0.82, 5.0, 6.4, 7.4], "r²SCAN+rVV10": [-0.83, 0.81, 5.1, 6.5, 7.5], "optB88-vdW": [-0.67, 0.91, 4.1, 5.6, 6.8], "RPBE": [-0.7, 0.93, 3.8, 5.4, 6.5], "bonds_at_the_saddle": "C–C 1.84 Å", "log10_prefactor": 13.6}, {"step": "CH2C(O)CHCO* → CH2C(CH)O* + CO*", "times": "2", "rev-vdW-DF2": [-0.48, 0.91, 5.0, 6.7, 7.9], "r²SCAN+rVV10": [-0.47, 1.04, 3.7, 5.6, 6.9], "optB88-vdW": [-0.45, 0.88, 5.4, 7.0, 8.1], "RPBE": [-0.73, 0.64, 7.9, 9.1, 9.9], "bonds_at_the_saddle": "C–C 2.17 Å", "log10_prefactor": 14.7}, {"step": "CH2C(CH)O* → CH2C(C)O* + H*", "times": "2", "rev-vdW-DF2": [-0.04, 0.49, 9.2, 9.9, 10.4], "r²SCAN+rVV10": [-0.17, 0.42, 10.0, 10.6, 11.0], "optB88-vdW": [0.06, 0.59, 8.1, 9.0, 9.6], "RPBE": [0.03, 0.58, 8.2, 9.1, 9.7], "bonds_at_the_saddle": "C–H 1.48 Å", "log10_prefactor": 14.2}, {"step": "CH2C(C)O* → CH2CO* + C*", "times": "2", "rev-vdW-DF2": [-0.34, 0.68, 6.0, 7.3, 8.1], "r²SCAN+rVV10": [-0.52, 0.62, 6.6, 7.7, 8.5], "optB88-vdW": [-0.31, 0.73, 5.4, 6.7, 7.7], "RPBE": [-0.22, 0.82, 4.5, 6.0, 7.1], "bonds_at_the_saddle": "C–C 1.99 Å", "log10_prefactor": 13.2}, {"step": "CH2CO* → CHCO* + H*", "times": "2", "rev-vdW-DF2": [-0.06, 0.71, 6.5, 7.6, 8.4], "r²SCAN+rVV10": [-0.18, 0.64, 7.2, 8.2, 8.9], "optB88-vdW": [0.07, 0.83, 5.2, 6.5, 7.5], "RPBE": [0.08, 0.85, 5.0, 6.4, 7.4], "bonds_at_the_saddle": "C–H 1.49 Å", "log10_prefactor": 13.8}, {"step": "CHCO* → CO* + CH*", "times": "2", "rev-vdW-DF2": [-1.0, 0.75, 6.0, 7.4, 8.3], "r²SCAN+rVV10": [-1.16, 0.69, 6.7, 7.9, 8.8], "optB88-vdW": [-0.95, 0.79, 5.6, 7.0, 8.0], "RPBE": [-0.95, 0.76, 5.9, 7.3, 8.2], "bonds_at_the_saddle": "C–C 1.87 Å", "log10_prefactor": 13.9}, {"step": "CO* → CO(g)", "times": "4", "rev-vdW-DF2": [1.92, 1.92, -3.7, -0.2, 2.2], "r²SCAN+rVV10": [2.15, 2.15, -6.1, -2.2, 0.5], "optB88-vdW": [1.82, 1.82, -2.6, 0.7, 2.9], "RPBE": [1.41, 1.41, 1.8, 4.3, 6.0], "log10_prefactor": 16.7}, {"step": "CH* → C* + H*", "rev-vdW-DF2": [0.46, 1.2, 1.6, 3.6, 5.1], "r²SCAN+rVV10": [0.29, 1.1, 2.6, 4.5, 5.8], "optB88-vdW": [0.55, 1.3, 0.5, 2.8, 4.4], "RPBE": [0.61, 1.36, -0.1, 2.2, 3.9], "bonds_at_the_saddle": "C–H 1.54 Å", "log10_prefactor": 14.2}, {"step": "CH* + C* → CHC*", "times": "3", "rev-vdW-DF2": [0.85, 1.52, -3.2, -0.4, 1.6], "r²SCAN+rVV10": [1.0, 1.57, -3.8, -0.9, 1.2], "optB88-vdW": [0.84, 1.59, -4.0, -1.1, 1.0], "RPBE": [0.84, 1.65, -4.6, -1.5, 0.6], "bonds_at_the_saddle": "C–C 1.52 Å", "log10_prefactor": 13.0}, {"step": "CHC* + H* → CH2C*", "times": "3", "rev-vdW-DF2": [-0.87, 0.63, 6.2, 7.4, 8.2], "r²SCAN+rVV10": [-0.76, 0.76, 4.8, 6.2, 7.2], "optB88-vdW": [-1.0, 0.56, 7.0, 8.0, 8.8], "RPBE": [-1.04, 0.58, 6.7, 7.8, 8.6], "bonds_at_the_saddle": "C–H 1.70 Å", "log10_prefactor": 12.9}, {"step": "2 H* → H2*, with no saddle by assumption", "times": "4", "note": "Many starts of H2* fell apart as they relaxed on the learned potential PET-MAD, so the simulation lets it split and rejoin with no saddle, beside any path that has one. DFT didn't test that.", "reaction_energy_eV": {"rev-vdW-DF2": 0.86, "r²SCAN+rVV10": 1.13, "optB88-vdW": 0.69, "RPBE": 0.65}}, {"step": "H2* → H2(g)", "times": "4", "rev-vdW-DF2": [0.06, 0.06, 11.6, 11.6, 11.5], "r²SCAN+rVV10": [0.08, 0.08, 11.4, 11.4, 11.3], "optB88-vdW": [0.07, 0.07, 11.5, 11.5, 11.4], "RPBE": [-0.04, 0.0, 12.7, 12.4, 12.3], "log10_prefactor": 12.1}, {"step": "Pt* → Pt(s)", "reaction_energy_eV": {"rev-vdW-DF2": -1.16, "r²SCAN+rVV10": -1.13, "optB88-vdW": -1.11, "RPBE": -1.03}}]}, {"dose": "HCHO", "sum": "3 HCHO(g) + 3 CH2C* → 3 C2H4(g) + 3 CO(g)", "steps": [{"step": "HCHO(g) → HCHO*", "times": "3", "rev-vdW-DF2": [-0.72, 0.0, 5.2, 5.1, 5.1], "r²SCAN+rVV10": [-1.04, 0.0, 5.2, 5.1, 5.1], "optB88-vdW": [-0.66, 0.0, 5.2, 5.1, 5.1], "RPBE": [0.12, 0.12, -1.4, -0.9, -0.6]}, {"step": "HCHO* → HCO* + H*", "times": "3", "rev-vdW-DF2": [-0.7, 0.16, 12.1, 12.2, 12.3], "r²SCAN+rVV10": [-0.68, 0.19, 11.8, 12.0, 12.1], "optB88-vdW": [-0.68, 0.2, 11.7, 11.9, 12.1], "RPBE": [-0.94, 0.12, 12.5, 12.6, 12.6], "bonds_at_the_saddle": "C–H 1.22 Å", "log10_prefactor": 13.7}, {"step": "HCO* → CO* + H*", "times": "3", "rev-vdW-DF2": [-1.01, 0.27, 10.5, 10.8, 11.0], "r²SCAN+rVV10": [-1.18, 0.26, 10.6, 10.9, 11.1], "optB88-vdW": [-0.87, 0.32, 9.9, 10.3, 10.6], "RPBE": [-0.85, 0.33, 9.9, 10.3, 10.6], "bonds_at_the_saddle": "C–H 1.26 Å", "log10_prefactor": 13.2}, {"step": "CH2C* + H* → CH2CH*", "times": "3", "rev-vdW-DF2": [0.24, 0.72, 4.9, 6.4, 7.3], "r²SCAN+rVV10": [0.42, 0.78, 4.4, 5.9, 6.9], "optB88-vdW": [0.13, 0.72, 4.9, 6.3, 7.3], "RPBE": [0.14, 0.73, 4.9, 6.3, 7.3], "bonds_at_the_saddle": "C–H 1.41 Å", "log10_prefactor": 12.7}, {"step": "CH2CH* + H* → C2H4*", "times": "3", "rev-vdW-DF2": [-0.05, 0.66, 5.5, 6.9, 7.8], "r²SCAN+rVV10": [0.07, 0.7, 5.1, 6.5, 7.5], "optB88-vdW": [-0.18, 0.66, 5.6, 6.9, 7.8], "RPBE": [-0.21, 0.66, 5.5, 6.9, 7.8], "bonds_at_the_saddle": "C–H 1.53 Å", "log10_prefactor": 12.6}, {"step": "C2H4* → C2H4(g)", "times": "3", "rev-vdW-DF2": [1.49, 1.49, 1.7, 4.3, 6.1], "r²SCAN+rVV10": [1.76, 1.76, -1.2, 1.9, 4.1], "optB88-vdW": [1.46, 1.46, 2.1, 4.6, 6.4], "RPBE": [0.72, 0.72, 10.0, 11.2, 12.0], "log10_prefactor": 17.5}, {"step": "CO* → CO(g)", "times": "3", "values": "as above"}]}]}, "competing_reactions": {"fastest_steps_of_each_reactant_and_ligand": {"Pt(acac)2*": [{"step": "Pt(acac)2* → Pt(CH3C(O)CHC(CH2)O)(acac)* + H*", "values": "as above"}, {"step": "Pt(acac)2* → Pt(acac)* + acac*", "note": "Its top is the highest of several saddles.", "rev-vdW-DF2": [0.47, 1.03, 4.3, 6.1, 7.5], "r²SCAN+rVV10": [0.54, 1.06, 3.9, 5.8, 7.2], "optB88-vdW": [0.58, 1.06, 4.0, 5.9, 7.3], "RPBE": [-0.31, 0.65, 8.4, 9.5, 10.3], "bonds_at_the_saddle": "Pt–O 3.32 Å", "log10_prefactor": 15.2}, {"step": "Pt(acac)2* + H* → Pt(acac)* + Hacac*", "note": "Its top is the highest of several saddles.", "rev-vdW-DF2": [0.18, -1.5, 0.9, 2.6], "r²SCAN+rVV10": [0.35, 1.47, -2.9, -0.3, 1.6], "optB88-vdW": [0.24, 1.39, -2.1, 0.4, 2.2], "RPBE": [-0.61, 1.58, -4.1, -1.2, 0.8], "bonds_at_the_saddle": "Pt–O 2.02 Å, O–H 1.28 Å", "log10_prefactor": 12.7}, {"step": "Pt(acac)2* → Pt(acac)2(g)", "rev-vdW-DF2": [2.47, 2.47, -5.4, -0.9, 2.2], "r²SCAN+rVV10": [3.2, 3.2, -13.3, -7.4, -3.3], "optB88-vdW": [2.62, 2.62, -7.1, -2.2, 1.1], "RPBE": [-0.64, 0.0, 13.0, 13.1, 13.1], "log10_prefactor": 20.8}], "HCHO*": [{"step": "HCHO* → HCO* + H*", "values": "as above"}, {"step": "HCHO* → HCHO(g)", "rev-vdW-DF2": [0.72, 0.72, 10.7, 11.8, 12.5], "r²SCAN+rVV10": [1.04, 1.04, 7.2, 8.9, 10.1], "optB88-vdW": [0.66, 0.66, 11.2, 12.2, 12.9], "RPBE": [-0.12, 0.0, 13.0, 13.1, 13.1], "log10_prefactor": 18.1}, {"step": "HCHO* → CH2* + O*", "rev-vdW-DF2": [0.19, 1.49, -2.0, 0.7, 2.6], "r²SCAN+rVV10": [0.08, 1.54, -2.5, 0.3, 2.2], "optB88-vdW": [0.22, 1.49, -2.0, 0.7, 2.6], "RPBE": [0.25, 1.53, -2.4, 0.4, 2.3], "bonds_at_the_saddle": "C–O 2.24 Å", "log10_prefactor": 13.8}], "acac*": [{"step": "acac* → CH3C(O)CHC(CH2)O* + H*", "rev-vdW-DF2": [-0.26, 0.74, 6.9, 8.1, 8.9], "r²SCAN+rVV10": [-0.45, 0.66, 7.8, 8.8, 9.5], "optB88-vdW": [-0.17, 0.82, 6.1, 7.4, 8.3], "RPBE": [-0.11, 0.92, 5.0, 6.5, 7.5], "bonds_at_the_saddle": "C–H 1.43 Å", "log10_prefactor": 14.5}]}, "the_precursor_alone": {"about": "One dose and purge of the precursor on the clean face at 400 °C, in rev-vdW-DF2's simulation.", "gases_given_off_less_taken_up_per_nm2": {"H2(g)": 4.8, "CO(g)": 3.0, "Pt(acac)2(g)": -0.98, "Hacac(g)": 0.47, "C2H2(g)": 0.12}, "left_on_each_nm2": {"C*": 3.9, "C2*": 0.11}, "one_of_its_routes": "Pt(acac)2(g) → Pt(s) + 7/4 Hacac(g) + 1/2 CO(g) + 3/4 C*", "steps": [{"step": "Pt(acac)2(g) → Pt(acac)2*", "values": "as above"}, {"step": "Pt(acac)2* → Pt(CH3C(O)CHC(CH2)O)(acac)* + H*", "times": "1/4", "values": "as above"}, {"step": "Pt(CH3C(O)CHC(CH2)O)(acac)* → Pt(acac)* + CH3C(O)CHC(CH2)O*", "times": "1/4", "values": "as above"}, {"step": "Pt(acac)2* → Pt(acac)* + acac*", "times": "3/4", "values": "as above"}, {"step": "Pt(acac)* → Pt* + acac*", "rev-vdW-DF2": [0.57, 0.83, 4.2, 5.7, 6.7], "r²SCAN+rVV10": [0.36, 0.67, 5.9, 7.1, 7.9], "optB88-vdW": [0.7, 0.85, 3.9, 5.5, 6.5], "RPBE": [1.42, 1.49, -3.0, -0.4, 1.5], "bonds_at_the_saddle": "Pt–O 3.33 Å", "log10_prefactor": 12.9}, {"step": "CH3C(O)CHC(CH2)O* → CH2C(O)CHC(CH2)O* + H*", "times": "1/4", "values": "as above"}, {"step": "CH2C(O)CHC(CH2)O* → CH2C(O)CHC(CH)O* + H*", "times": "1/4", "values": "as above"}, {"step": "CH2C(O)CHC(CH)O* → CH2C(O)CHCO* + CH*", "times": "1/4", "values": "as above"}, {"step": "CH2C(O)CHCO* → CH2C(CH)O* + CO*", "times": "1/4", "values": "as above"}, {"step": "CH2C(CH)O* → CH2C(C)O* + H*", "times": "1/4", "values": "as above"}, {"step": "CH2C(C)O* → CH2CO* + C*", "times": "1/4", "values": "as above"}, {"step": "CH2CO* → CHCO* + H*", "times": "1/4", "values": "as above"}, {"step": "CHCO* → CO* + CH*", "times": "1/4", "values": "as above"}, {"step": "CO* → CO(g)", "times": "1/2", "values": "as above"}, {"step": "CH* → C* + H*", "times": "1/2", "values": "as above"}, {"step": "acac* + H* → Hacac*", "times": "7/4", "rev-vdW-DF2": [-0.29, 0.36, 10.2, 10.9, 11.4], "r²SCAN+rVV10": [-0.18, 0.54, 8.2, 9.3, 10.0], "optB88-vdW": [-0.33, 0.27, 11.2, 11.7, 12.0], "RPBE": [-0.3, 0.14, 12.5, 12.8, 13.0], "bonds_at_the_saddle": "O–H 1.31 Å", "log10_prefactor": 14.0}, {"step": "Hacac* → Hacac(g)", "times": "7/4", "rev-vdW-DF2": [1.22, 1.22, 6.8, 8.9, 10.4], "r²SCAN+rVV10": [1.67, 1.67, 2.0, 5.0, 7.0], "optB88-vdW": [1.22, 1.22, 6.8, 8.9, 10.4], "RPBE": [-0.52, 0.0, 13.0, 13.1, 13.1], "log10_prefactor": 19.6}, {"step": "Pt* → Pt(s)", "values": "as above"}]}, "by_thermodynamics": {"about": "Each reactant's most favourable overall reaction by itself or with the film, whatever its rate, among the calculated solids and this network's gases, by rev-vdW-DF2's free energy at 300 °C.", "Pt(acac)2": {"reaction": "Pt(acac)2(g) → Pt(s) + 9/2 C(s) + 2 CO2(g) + 7/2 CH4(g)", "electronic energy, and free energy at 200, 300 and 400 °C with each gas at 1 bar, in eV": {"rev-vdW-DF2": [-3.86, -6.95, -7.52, -8.09], "r²SCAN+rVV10": [-3.88, -6.97, -7.55, -8.11], "optB88-vdW": [-3.83, -6.92, -7.5, -8.06], "RPBE": [-3.96, -7.05, -7.63, -8.19]}, "agreement": "The functionals agree on the sign at 300 °C, where they differ by up to 0.13 eV, or 2% of its mean size."}, "HCHO": {"reaction": "HCHO(g) → 1/2 CO2(g) + 1/2 CH4(g)", "electronic energy, and free energy at 200, 300 and 400 °C with each gas at 1 bar, in eV": {"rev-vdW-DF2": [-1.35, -1.21, -1.19, -1.17], "r²SCAN+rVV10": [-1.45, -1.31, -1.29, -1.28], "optB88-vdW": [-1.33, -1.19, -1.17, -1.15], "RPBE": [-1.36, -1.22, -1.21, -1.19]}, "agreement": "The functionals agree on the sign at 300 °C, where they differ by up to 0.12 eV, or 10% of its mean size."}}, "decomposition_in_the_gas": {"method": "Single points in Gaussian bases in our DFT code, on PBE0-D3(BJ) structures, for the single steps that a search with the learned potential OrbMol-v2 found likeliest. Saddles have transition-state theory's rates, and bonds that break without one a ceiling, from rejoining at every collision. The rates are for 10 Pa of the vapour in 100 Pa of N2, and are forward ones alone, so less is lost where the products rejoin. Surfaces, chains and routes of several steps aren't counted, and can be far faster. Against 5 measured rates of silanes' and aluminium alkyls' eliminations at high pressure, the rates were off by a mean factor of 18.1 in ωB97M-V, 19.8 in PBE0-D3(BJ) and 86.0 in r²SCAN-D4. As free-energy barriers, in ωB97M-V, 8 differences between them of over 0.2 eV (0.68 on average) were 29% off, and 100% had the right sign. So ωB97M-V missed our pass mark (tenfold, with differences under 50% off and 85% right in sign). No transition metal's rate was checked, nor the slowing at low pressure. These rates aren't in the simulation.", "Pt(acac)2": {"fastest_at_400_°C": "Pt(acac)2 → Pt(acac)(CH3) + CH3C(O)CHCO", "log10 of a ceiling on the calculated channels' forward rate per second at 200, 300 and 400 °C": {"ωB97M-V": [-11.1, -5.2, -1.1], "PBE0-D3(BJ)": [-12.0, -6.0, -1.7], "r²SCAN-D4": [-11.6, -5.7, -1.6], "ωB97M(2)": [-12.4, -6.3, -2.0], "CCSD(T)": [-11.7, -5.7, -1.5]}}, "HCHO": {"fastest_at_400_°C": "HCHO → CO + H2", "log10 of the calculated channels' forward rate per second at 200, 300 and 400 °C": {"ωB97M-V": [-27.2, -20.6, -16.0], "PBE0-D3(BJ)": [-26.6, -20.1, -15.5], "r²SCAN-D4": [-25.1, -18.9, -14.5], "ωB97M(2)": [-28.1, -21.3, -16.5], "CCSD(T)": [-27.1, -20.5, -15.9]}}}}, "simulated_growth": {"about": "Simulated every 25 °C. Growth is the metal's atoms a nm² in the last cycle, and counts from 0.15. It's unlimited, as in chemical vapour deposition, if it's over 30 or if a dose of the precursor by itself still deposits over a quarter as much after 200 to 1,900 s of it, on the shared steps, which lack any traps or routes that this cycle's add. That deposit may then still be changing, by tenfold or more. What one reactant deposits otherwise is named at about that share, and etching is a net loss of the metal. Such rates assume an endless supply of gas. Self-limited growth needn't be saturated, since the cycle may clear the residues that stop a reactant by itself. A window is where growth is self-limited, the metal's share of the deposit is within 9 at.% of the film's, the precursor doesn't go on depositing with its residues, and no foreign solid is named. One is named only if it's favoured at the end of every dose (in unlimited growth, of the precursor's), among the elements and the incomplete set of compounds, nearly all binary, that were calculated. The face also has to hold over one atom a nm² of each of its foreign elements, even if only in whole ligands, so a solid may be favoured within a window too. Of several, the one that gains most for each of its atoms is named, though another may be more stable. Where the cycles swing, and no solid passes that test in all of them, one that passes it in over half of them is named. All four functionals put every checked deposition from a halide, a carbonyl or RuO4 too far uphill, by about half of its enthalpy's mean size, so a lack of growth, or etching, may be false even where they agree.", "doubt": "The precursor's carbon has no sink in the model's main runs, so any that stays shuts the face, and limits the growth by assumption. A lack of deposition by the precursor alone, or a window's upper end, is therefore no sign that it's stable. In the other limit, if its carbon can also become graphite with no barrier, which may be too easy, the precursor alone first goes on depositing at 175 °C in rev-vdW-DF2. Only bare C atoms and chains become graphite, so any other fragments can jam the face, and delay that by over 100 K.", "rev-vdW-DF2": {"outcomes": {"50 to 175 °C": "no growth of Pt, with solid C favoured", "200 to 650 °C": "self-limited growth, with solid C favoured"}, "°C": [100, 150, 200, 250, 300, 350, 400], "Pt in a cycle": [0, 0.026, 0.27, 1.0, 1.5, 1.2, 0.75], "Pt from the precursor alone, with no sink for its carbon": [0, 0, 0, 0, 0, 0.0062, 0.0076], "Pt from the precursor alone, if its residues can form solids, and its carbon graphite, with no barrier": [0, 0.097, 10, 140, 1400, 9400, 38000], "C left in broken ligands by its first dose": [14, 10, 8.2, 9.2, 8.1, 5.5, 4.2], "at_175_°C_where_the_cycles_give_no_growth": {"left_on_each_nm2": {"CH2C*": 3.4, "CCO*": 1.4, "CH*": 0.29, "CO*": 0.2}, "most_limiting_step": "CH2CH* + H* → C2H4*, in the dose and purge of HCHO. Its barrier on the bare face is 0.66 eV. Made ten times faster both ways, it raises the growth a few cycles later from 0.099 to 0.49, the most of 31 tried that pile up no residue. Over the last 20 of 200 more cycles the mean growth is 0.46 with that haste, and 0.099 without."}}, "r²SCAN+rVV10": {"outcomes": {"50 to 200 °C": "no growth of Pt, with solid C favoured", "225 to 650 °C": "self-limited growth, with solid C favoured"}, "°C": [100, 150, 200, 250, 300, 350, 400], "Pt in a cycle": [0, 0.015, 0.15, 1.2, 1.6, 1.6, 1.5], "Pt from the precursor alone, with no sink for its carbon": [0, 0, 0, 0, 0, 0.046, 0.16], "Pt from the precursor alone, if its residues can form solids, and its carbon graphite, with no barrier": [0, 0.28, 4.6, 66, 580, 3700, 17000], "still_changing_in_the_last_cycle": "150 °C", "earlier_cycles_that_did_grow_where_the_last_doesn't,_if_ten_or_more": {"200 °C": 19}, "C left in broken ligands by its first dose": [14, 14, 8.9, 11, 11, 9.6, 6.6], "at_200_°C_where_the_cycles_give_no_growth": {"left_on_each_nm2": {"CCO*": 6.7, "CH2C*": 1.0, "CO*": 0.43, "CH*": 0.28}, "most_limiting_step": "CO* → CO(g), in the dose and purge of HCHO. Its barrier on the bare face is 2.15 eV. Made ten times faster both ways, it raises the growth a few cycles later from 0.15 to 0.75, the most of 30 tried that pile up no residue. Over the last 20 of 200 more cycles the mean growth is 0.8 with that haste, and 0.15 without."}}, "optB88-vdW": {"outcomes": {"50 to 175 °C": "no growth of Pt, with solid C favoured", "200 to 350 °C": "self-limited growth, with solid C favoured", "375 to 650 °C": "unlimited growth, with solid C favoured"}, "°C": [100, 150, 200, 250, 300, 350, 400], "Pt in a cycle": [0.008, 0.017, 0.25, 1.2, 4.0, 3.7, 2.8], "Pt from the precursor alone, with no sink for its carbon": [0, 0.0085, 0, 0, 0.048, 0.55, 1.2], "Pt from the precursor alone, if its residues can form solids, and its carbon graphite, with no barrier": [0, 0.018, 0.24, 39, 320, 6200, 60000], "C left in broken ligands by its first dose": [15, 14, 8.6, 9.8, 9.4, 6.2, 4.0], "at_175_°C_where_the_cycles_give_no_growth": {"left_on_each_nm2": {"CH2C*": 4.8, "CCO*": 0.48}, "most_limiting_step": "CH2CH* + H* → C2H4*, in the dose and purge of HCHO. Its barrier on the bare face is 0.66 eV. Made ten times faster both ways, it raises the growth a few cycles later from 0.058 to 1, the most of 26 tried that pile up no residue. Over the last 20 of 200 more cycles the mean growth is 1 with that haste, and 0.058 without."}}, "RPBE": {"outcomes": {"50 to 650 °C": "no growth of Pt"}, "°C": [100, 150, 200, 250, 300, 350, 400], "Pt in a cycle": [0, 0, 0, 0, 0, 0, 0], "Pt from the precursor alone, with no sink for its carbon": [0, 0, 0, 0, 0, 0, 0], "Pt from the precursor alone, if its residues can form solids, and its carbon graphite, with no barrier": [0, 0, 0, 0, 0, 0, 0], "C left in broken ligands by its first dose": [0, 0, 0, 0, 0, 0, 0], "at_400_°C_where_the_cycles_give_no_growth": {"left_on_each_nm2": {}}}, "rev-vdW-DF2, if every adsorbate crowds every other": {"50 to 300 °C": "no growth of Pt, with solid C favoured", "325 to 650 °C": "self-limited growth, with solid C favoured"}}, "one_simulated_cycle": {"about": "Cycle 3 of rev-vdW-DF2's simulation at 300 °C, on each nm². Only the largest amounts are given.", "doses": [{"dose": "Pt(acac)2", "gases_given_off_less_taken_up": {"H2(g)": 5.3, "CO(g)": 5.1, "Pt(acac)2(g)": -1.5, "Hacac(g)": 0.55, "C2H2(g)": 0.028}, "left_after_its_purge": {"CH2C*": 2.9, "C*": 1.2, "CHC*": 0.33, "CH*": 0.3}}, {"dose": "HCHO", "gases_given_off_less_taken_up": {"HCHO(g)": -120000, "CO(g)": 120000, "H2(g)": 120000, "C2H4(g)": 3.7, "CH4(g)": 0.038, "CH2CO(g)": 0.0067}, "left_after_its_purge": {"C*": 0.57}}]}, "simulated_window_up_to_400_°C": {"rev-vdW-DF2": "none", "r²SCAN+rVV10": "none", "optB88-vdW": "none", "RPBE": "none", "agreement": "No functional has one.", "rev-vdW-DF2, if every adsorbate crowds every other": "none", "rev-vdW-DF2, if the steps whose tops weren't found have no barrier": "none", "self-limited growth, without the window's other conditions": {"rev-vdW-DF2": "200 to 400 °C", "r²SCAN+rVV10": "225 to 400 °C", "optB88-vdW": "200 to 350 °C", "RPBE": "none"}}}